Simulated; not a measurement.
{"formula": "LaMg2Ru", "space_group": "Pnma", "property": "Mössbauer parameters", "of": {"nucleus": "99Ru"}, "method": {"name": "r²SCAN", "program": "our DFT code", "known_error": "In our tests its isomer shifts missed 11 measured ones by 0.06 mm/s on average, of a range of 1.9."}, "notes": ["The parameters are for atoms at rest. Velocities are for the γ ray of 89.4 keV. The coupling is eQVzz, for the excited level's tabulated quadrupole moment Q of +231 mb (Stone, IAEA, INDC(NDS)-0833, 2021).", "The isomer shift is against Ru metal, from the density at the nucleus by a straight line that is fitted to the measured shifts of 11 sites. Four of those are complex ions, which we calculated in salts of our own choice. We haven't compared this nucleus's calculated couplings with measured ones."], "structure": {"cell": {"a": 7.508, "b": 8.385, "c": 5.977}, "sites": [["La", "4c", 0.0569, 0.25, 0.0999], ["Mg", "8d", 0.1573, 0.0657, 0.6145], ["Ru", "4c", 0.3383, 0.25, 0.9268]], "relaxed_in": "r²SCAN", "starting_structure": "a guess, made by putting other elements into another crystal's structure, and relaxing or resizing it with learned potentials"}, "values": {"sites": {"Ru": {"isomer_shift_mm_per_s": -0.31, "quadrupole_coupling_mm_per_s": 1.12, "Vzz_1e21_V_per_m2": 14.5, "asymmetry": 0.18, "Vzz_axis": "towards a neighbouring La"}}}, "ground_state": {"method": "r²SCAN", "program": "our DFT code", "energy_above_hull_meV_per_atom": 0, "magnetic_order": "none"}, "notes_on_the_results": {"notes": ["By Löwdin's projections, Ru's d orbitals hold 7.85 electrons, and dxy + dx²−y² − (dxz + dyz)/2 − dz² is +0.23, with z along the axis of Vzz. These counts move charge from anions to cations, so they compare only between sites with like neighbours, and to about 0.03 electron. A positive imbalance makes Vzz more positive, but uneven p orbitals, which aren't counted, often outweigh it.", "The remaining notes are on the crystal's structure and ground state.", "An estimate puts this formula's other structure higher. It rests on a stored DFT result in ABINIT's r²SCAN, shifted by a fit to the scale of our DFT code's r²SCAN. Only the shift depends on a structure that a learned potential relaxed."]}, "run_times": {"this_property": ["Our DFT code, r²SCAN single point with electric field gradients, 2 runs (16 atoms): 10 s (240 k-points) and 29 s (504 k-points) on 16 vCPUs.", "Our DFT code, r²SCAN single point (16 atoms, 240 k-points): 23 s on 16 vCPUs (AMD EPYC).", "Together these used 17 vCPU-minutes."]}}